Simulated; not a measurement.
{"formula": "NiV2O6·4H2O", "space_group": "C2/c", "property": "electric field gradients and quadrupole couplings", "method": {"name": "r²SCAN+U (U = 2.4 eV on Ni and 1 eV on V)", "program": "our DFT code", "known_error": "In our tests on 74 crystals, none a known magnet or with a U, 83 quadrupole couplings lay typically 10% from the measured ones, but small ones can be far off, and in four salts with nearly degenerate d orbitals Fe's Mössbauer splittings were mostly 1.6 to 3 times too large."}, "notes": ["The gradients are for atoms at rest. Vzz is the tensor's principal value of largest size. A coupling is the size of eQVzz/h, for the isotope's tabulated quadrupole moment Q (Stone, IAEA, INDC(NDS)-0833, 2021). A site's number counts its element's sites in the structure's order.", "The gradient at Ni is less sure than the known error says. In our repeats of gradients over 0.3 × 10²¹ V/m² that passed our other checks, our DFT code's and VASP's sizes differed by over a quarter at 17 of 48 sites of Ni and 12 of 44 of Ir, against 4% of all others.", "The gradients are those of the magnetic state, whose order, uneven filling of the orbitals or slight distortion can give a site a gradient or an asymmetry that the structure's symmetry forbids. Where it makes a site's atoms differ, the largest is given. An NQR line leaves out the hyperfine field of that order, which would split it.", "Our tests had no ²H. Where water or a CH₃, NH₃ or NH₄ group turns, a measured coupling is an average, and can be far smaller.", "The remaining notes are on the crystal's structure and ground state.", "In our tests on oxides of divalent Mn or Ni, the gap in r²SCAN with a U was mostly too narrow, by up to 1.8 eV.", "r²SCAN+U can choose the wrong magnetic order, or give one to a crystal that really has none."], "caution": "Some of these results are doubtful; see the notes after them.", "structure": {"cell": {"a": 13.422, "b": 9.599, "c": 6.849, "beta": 112.04}, "sites": [["Ni", "4c", 0.25, 0.25, 0], ["V", "8f", 0.1046, 0.0315, 0.1941], ["O", "8f", 0.059, 0.0477, 0.4257], ["O", "8f", 0.1153, 0.3337, 0.7884], ["O", "8f", 0.1269, 0.3954, 0.4157], ["O", "8f", 0.1563, 0.1833, 0.1704], ["O", "8f", 0.2083, 0.0714, 0.8234], ["H", "8f", 0.1018, 0.4296, 0.8197], ["H", "8f", 0.1131, 0.3376, 0.6433], ["H", "8f", 0.1345, 0.326, 0.3177], ["H", "8f", 0.199, 0.43, 0.4939]], "relaxed_in": "r²SCAN+U (U = 2.4 eV on Ni and 1 eV on V)", "starting_structure": "a calculated one from the Materials Project"}, "values": {"sites": {"Ni": {"Vzz_1e21_V_per_m2": -6.0, "asymmetry": 0.69, "isotope": "61Ni", "quadrupole_coupling_size_MHz": 23.5, "highest_NQR_line_MHz": 12.7}, "V": {"Vzz_1e21_V_per_m2": -4.85, "asymmetry": 0.23, "Vzz_axis": "at 72° to its shortest bond (to O)", "isotope": "51V", "quadrupole_coupling_size_MHz": 6.1, "highest_NQR_line_MHz": 1.3}, "O1": {"Vzz_1e21_V_per_m2": 4.15, "asymmetry": 0.63, "isotope": "17O", "quadrupole_coupling_size_MHz": 2.57, "highest_NQR_line_MHz": 0.723}, "O2": {"Vzz_1e21_V_per_m2": -13.2, "asymmetry": 0.66, "isotope": "17O", "quadrupole_coupling_size_MHz": 8.19, "highest_NQR_line_MHz": 2.29}, "O3": {"Vzz_1e21_V_per_m2": -12.9, "asymmetry": 0.89, "isotope": "17O", "quadrupole_coupling_size_MHz": 7.96, "highest_NQR_line_MHz": 2.14}, "O4": {"Vzz_1e21_V_per_m2": -4.02, "asymmetry": 0.43, "isotope": "17O", "quadrupole_coupling_size_MHz": 2.49, "highest_NQR_line_MHz": 0.722}, "O5": {"Vzz_1e21_V_per_m2": -3.54, "asymmetry": 0.15, "isotope": "17O", "quadrupole_coupling_size_MHz": 2.19, "highest_NQR_line_MHz": 0.654}, "H1": {"Vzz_1e21_V_per_m2": 3.45, "asymmetry": 0.12, "isotope": "2H", "quadrupole_coupling_size_MHz": 0.238, "highest_NQR_line_MHz": 0.186}, "H2": {"Vzz_1e21_V_per_m2": 3.26, "asymmetry": 0.12, "isotope": "2H", "quadrupole_coupling_size_MHz": 0.225, "highest_NQR_line_MHz": 0.176}, "H3": {"Vzz_1e21_V_per_m2": 3.58, "asymmetry": 0.11, "isotope": "2H", "quadrupole_coupling_size_MHz": 0.248, "highest_NQR_line_MHz": 0.192}, "H4": {"Vzz_1e21_V_per_m2": 3.87, "asymmetry": 0.08, "isotope": "2H", "quadrupole_coupling_size_MHz": 0.268, "highest_NQR_line_MHz": 0.206}}}, "ground_state": {"method": "r²SCAN+U", "program": "our DFT code", "energy_above_hull_meV_per_atom": 15, "magnetic_order": "antiferromagnetic", "kind_of_order_is_decided_in_this_method": false}, "notes_on_the_results": {"notes": ["By Löwdin's projections, V's d orbitals hold 3.20 electrons, and dxy + dx²−y² − (dxz + dyz)/2 − dz² is −0.12, with z along the axis of Vzz. These counts move charge from anions to cations, so they compare only between sites with like neighbours, and to about 0.03 electron. A positive imbalance makes Vzz more positive, but uneven p orbitals, which aren't counted, often outweigh it.", "Where the asymmetry is near 1, Vzz's sign and axis say little.", "The remaining notes are on the crystal's structure and ground state.", "The magnetic order is undecided, since the lowest states are too close to rank with confidence.", "The gap depends on the order: in r²SCAN+U and on the same k-points, another state, with a net moment of 2.0 μB per formula unit, has a gap that is 0.10 eV narrower."]}, "run_times": {"this_property": ["Our DFT code, r²SCAN+U single point with electric field gradients (42 atoms, 120 k-points, spin-polarised): 89 s on 16 vCPUs (AMD EPYC).", "Our DFT code, r²SCAN+U single point (42 atoms, 120 k-points, spin-polarised): 2.0 min on 16 vCPUs (AMD EPYC).", "Together these used 56 vCPU-minutes."]}}